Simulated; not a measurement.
{"material": "amorphous Ti₃₉Hf₃₇Zr₂₄ oxide", "nominal_atomic_percent": {"Hf": 12.33, "O": 66.67, "Ti": 13.0, "Zr": 8.0}, "how_its_cells_were_made": "The learned potential PET-MAD-S 1.6 cooled 6 melts of about 100 atoms (starting temperature 4000 to 4500 K) at 87 to 99 K/ps, with its pressure corrected to DFT's, to 45% of their starting temperature, and then to 300 K in a few ps. VASP, in r²SCAN+rVV10 without spin, then relaxed each glass's atoms and volume at 0 K. Springs kept the hot anions from pairing. So fast a quench leaves more disorder than a real glass has, and the composition may really crystallise or unmix.", "cell": "Number 5 of 6. One cell's values scatter about the glass's.", "atoms_in_the_cell": {"Hf": 12, "O": 66, "Ti": 13, "Zr": 8}, "structure": {"method": "A learned potential's quench, last relaxed in r²SCAN+rVV10 by our DFT code.", "cubic_cell_side_angstrom": 10.562, "positions_angstrom": {"Hf": [[7.31, 2.07, 2.32], [1.74, 6.55, 6.31], [5.41, 5.62, 9.63], [5.31, 2.49, 8.23], [0.43, 8.02, 1.17], [2.72, 8.82, 3.45], [3.95, 0.93, 1.16], [7.34, 7.33, 7.17], [7.4, 10.52, 6.49], [5.55, 9.87, 9.36], [7.04, 4.14, 5.64], [0.06, 9.46, 6.65]], "O": [[3.61, 9.79, 8.48], [8.2, 7.14, 8.87], [10.48, 7.47, 6.03], [7.16, 5.69, 0.13], [3.26, 2.04, 7.94], [0.98, 5.98, 0.98], [9.38, 0.16, 5.42], [10.46, 1.45, 0.72], [9.09, 1.76, 3.26], [5.32, 2.25, 1.91], [1.71, 9.39, 1.82], [8.74, 0.93, 7.94], [3.34, 2.18, 4.99], [1.91, 8.52, 6.96], [0.47, 7.32, 3.11], [3.7, 9.8, 5.43], [9.27, 9.49, 2.76], [7.96, 3.9, 1.61], [7.25, 3.18, 7.48], [6.46, 3.26, 3.87], [3.21, 7.21, 2.13], [8.59, 8.93, 6.97], [9.18, 3.91, 9.25], [6.03, 0.93, 5.27], [9.13, 6.85, 1.17], [0.66, 5.3, 4.7], [6.58, 0.09, 2.72], [0.45, 3.38, 6.39], [4.37, 9.55, 0.63], [2.32, 1.14, 0.01], [1.99, 7.79, 10.18], [5.17, 3.5, 6.27], [2.73, 4.7, 6.2], [4.01, 4.45, 8.44], [3.59, 4.86, 3.3], [5.16, 7.7, 9.75], [0.89, 1.62, 4.08], [6.97, 9.22, 4.83], [7.5, 9.72, 9.78], [3.66, 5.86, 0.06], [6.09, 0.68, 7.87], [5.85, 8.82, 7.3], [8.91, 4.9, 3.57], [9.66, 9.06, 0.11], [2.84, 2.41, 2.1], [8.16, 5.91, 5.98], [3.74, 6.93, 7.05], [4.9, 8.33, 3.62], [0.58, 2.13, 8.58], [8.72, 3.03, 5.53], [5.93, 5.83, 2.41], [0.25, 9.99, 8.63], [3.75, 0.12, 3.18], [1.11, 9.71, 4.49], [6.01, 3.63, 9.79], [6.05, 5.82, 7.74], [2.72, 7.02, 4.54], [4.98, 1.18, 9.98], [0.76, 3.82, 2.45], [5.5, 5.78, 5.13], [1.37, 5.66, 8.23], [7.85, 1.8, 0.27], [6.93, 8.26, 1.35], [7.89, 7.18, 3.47], [1.76, 3.84, 10.16], [1.45, 0.55, 6.61]], "Ti": [[4.76, 6.48, 3.58], [1.28, 2.58, 0.99], [10.1, 0.27, 3.78], [8.11, 7.9, 10.5], [3.8, 8.77, 6.98], [5.4, 10.21, 4.24], [1.92, 5.69, 10.02], [7.79, 3.69, 10.33], [7.53, 8.95, 2.91], [7.76, 5.77, 2.04], [4.42, 5.17, 6.7], [2.3, 0.76, 5.04], [3.64, 7.87, 0.39]], "Zr": [[1.72, 5.63, 2.91], [4.38, 3.06, 3.55], [1.94, 3.57, 7.86], [9.25, 0.37, 9.9], [10.34, 3.38, 4.33], [9.35, 2.81, 7.53], [9.52, 6.6, 4.46], [1.96, 0.55, 8.69]]}}, "density": {"method": "The volume that VASP's r²SCAN+rVV10 gave after the learned potential's quench.", "known_error": "It was 4% from the measured density (root mean square) in 45 oxide glasses and dense films.", "g_per_cm3": 6.41}, "thermal_conductivity": {"method": "Calculated by the harmonic theory of Allen and Feldman, in r²SCAN+rVV10 without spin, by our plane-wave PAW DFT code. That relaxed the cell's atoms again at its volume, to 0.003 eV/Å, and found its force constants by perturbation theory, at 500 eV and Γ. They were interpolated to 4×4×4 wavevectors, with the long-ranged forces of the Born charges. A mode's diffusivity sums its couplings to the others by the heat flux, and we gave that sum's delta function a Gaussian's standard deviation of 1.2 meV, which is four spacings of the lower half of the modes. The modes have Bose–Einstein statistics, and the structure is frozen at every temperature. Anharmonicity, the long free paths of sound waves, any electrons' heat and a film's interfaces are left out.", "known_error": "It usually reads low, and it failed its check on films. For about 55 bulk oxide glasses at room temperature, it gave a median 0.8 of the measured value, and 0.65 to 1.1 for eight in ten. About a quarter of those were measured as diffusivities, which we multiplied by our own heat capacities. For 19 oxide and nitride films the median was 0.8 too, but that range was 0.5 to 1.6, and it predicted the changes between one laboratory's films no better than assuming none. In–Zn and In–Ga–Zn oxides read 0.45 to 0.75, and no oxide of Hf or Zr could be checked. Other temperatures are nearly unchecked, and the cold values can be much lower still, as Si₃N₄'s was at 100 K.", "at_300_k_w_per_m_k": 0.94, "along_x_y_and_z_at_300_k_w_per_m_k": [0.97, 0.908, 0.943], "by_temperature_w_per_m_k": {"100 K": 0.417, "150 K": 0.606, "200 K": 0.753, "250 K": 0.861, "300 K": 0.94, "400 K": 1.04, "500 K": 1.1, "600 K": 1.13}}, "dielectric_response": {"method": "Perturbation theory in r²SCAN+rVV10 by our DFT code, on a shifted 2×2×2 mesh, with the ions' part from the harmonic modes at Γ. One soft mode can dominate that part in a cell.", "known_error": "These weren't themselves checked against measurements. In 356 oxide cells both constants were a median 2% above those of a method in VASP, whose static constant erred by about 25% against measured oxides. That one was 1.6 to 1.8 times too high for five of nine films with much La or Zr, and only 0.4 to 0.6 of the four highest measured constants, those of Nb₂O₅, SrTa₂O₆, LaLuO₃ and a bismuth borate.", "electronic_dielectric_constant": 4.85, "static_dielectric_constant": 22.8, "mean_born_charges_e": {"Hf": 5.2, "O": -2.55, "Ti": 4.85, "Zr": 5.34}}, "run_times": ["r²SCAN+rVV10 relaxation, perturbation theory with a field and Allen–Feldman sums in our DFT code (99 atoms): 696 s on 16 vCPUs (AMD EPYC)."]}